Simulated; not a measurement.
{"subject": "Diffusion of one Ru adatom on Cu(100) under 3% of biaxial compression", "series": ["Adatoms on Cu(100) under 3% of biaxial compression, in which the adatom changes", "Ru adatoms on Cu(100), under strain, in which the biaxial strain changes"], "substrate": "The cell has Cu₈₀ and one adatom, in 9.77 × 9.77 Å at 90°, and is 22.6 Å high. It was cut from the fcc crystal (a = 3.561 Å in r²SCAN+rVV10), with close-packed rows along x, and its lowest 32 atoms are held. The clean slab was relaxed in each semilocal method, also from one random shake, which found nothing lower by over 0.02 eV. No other reconstruction was tried, whatever the real face does.", "method": {"r²SCAN+rVV10": "Plane-wave PAW in the DFT code, with a cutoff of 450 eV (the middle of a smooth one), 3 × 3 k-points centred on Γ, Gaussian smearing of 0.15 eV extrapolated to zero, and a dipole correction. Spin is collinear, with a free moment. Each site and saddle is converged to 0.03 eV/Å on DFT's own forces, and each saddle's DFT curvature along its path is negative or nearly zero, unless a doubt says otherwise. Forces had an SCF tolerance of 1e-6 eV an atom, which is looser than the default. Each energy had the default, and the program's search for lower electronic states.", "PBEsol": "Converged in the same way at its own lattice constant (+0.1%), with a cutoff of 420 eV. Its points began at r²SCAN+rVV10's, and it had no search of its own for other sites or paths.", "RPBE": "Converged in the same way at its own lattice constant (+3.2%), with a cutoff of 420 eV. Its points began at r²SCAN+rVV10's, and it had no search of its own for other sites or paths.", "search": "The learned potential PET-MAD-S v1.6.0, corrected to this case's 18 r²SCAN+rVV10 points, proposed the structures. From 3 unlike places it found 1 site and traced 1 path between sites, and 2 exchanges with one surface atom, of which DFT followed the lowest if it came within about 0.6 eV of the hops. Every energy here is DFT's, but which sites a saddle joins, and the stability of each point in other directions, rest on that corrected potential.", "left_out": "The energies have no zero-point or thermal part, and no spin–orbit coupling. The cell is neutral, and the surface has no defects but those named."}, "known_errors": ["No measurement on a strained, capped, alloyed or partly covered metal was compared. Against 87 measured barriers on flat faces, mostly of metals, r²SCAN+rVV10's median error is 26% (0.08 eV), more often too high than too low, which misses our mark of 20%. Between cases that share an adatom or a substrate and differ by over 0.1 eV, it has the right order in 169 of 186 pairs, with a mean error of 47% of the mean difference. The measurements have errors too, and those of different laboratories sometimes differ severalfold. On the 67 that all three have, the median errors are 25% in r²SCAN+rVV10, 26% in PBEsol and 19% in RPBE.", "Against 26 measured adsorption energies of metal atoms, nearly all on metals, r²SCAN+rVV10's median error is 26% (0.53 eV; always guessing the measured median gives 15%), and it binds too strongly in 21. That misses our mark of 10%.", "A harder search from other starts, begun on another potential, was made for 24 random cases of this sort. It changed none of 31 barriers by over 0.03 eV, and 2 more had a value in only one of the searches. Rearranged structures are only met by chance, and it met one over 0.1 eV below the usual search's lowest in 1 of those cases. In one its lowest site was 1.6 eV (20%) higher.", "In 15 random cases on flat metals, two more layers with a finer k-mesh and more vacuum changed barriers by a mean of 0.01 eV (2% of their mean size) and at most 0.03 eV, and adsorption energies by a mean of 0.04 eV (1% or less of their mean size) and at most 0.14 eV. In 1 case the larger cell gave no barrier. In one more the two cells' lowest sites were unlike structures, 2.8 eV apart.", "In 11 random cases on flat metals, a wider cell changed barriers by a mean of 0.01 eV (3% of their mean size) and at most 0.07 eV, and adsorption energies by a mean of 0.04 eV (1% of their mean size) and at most 0.11 eV. In one more the two cells' lowest sites were unlike structures, 1.1 eV apart."], "meanings": "An adsorption energy is from the clean slab and the free atom, and is negative where the atom binds. A barrier for hopping is the highest saddle on the lowest route that was found from the adatom's lowest site to a copy of it, less that site's energy. A structure counts as rearranged, and not as a site, if an atom of the slab has left its place, or if the adatom lies over 2 Å below where it would touch the slab from above (by covalent radii).", "energies_eV": {"barrier for hopping, in the easiest direction": {"r²SCAN+rVV10": 0.661, "PBEsol": 0.833, "RPBE": 0.703}, "adsorption energy": {"r²SCAN+rVV10": -3.815, "PBEsol": -4.455, "RPBE": -3.165}}, "not_found": ["The barrier for exchange with a surface atom isn't given in r²SCAN+rVV10, PBEsol and RPBE, as r²SCAN+rVV10's lowest route slides a whole endless row of the surface, which only so small a cell allows. That route's top lies 0.97, 0.84 and 0.69 eV above the site."], "agreement_between_methods": ["The barrier for hopping spans 0.172 eV among these 3 methods, or 23% of their mean size.", "The adsorption energy spans 1.290 eV among these 3 methods, or 34% of their mean size.", "They agree on the sign of each energy that more than one of them gives."], "rates_per_second": {"about": "At 25, 100, 250 and 400 °C, for crossing one copy of that saddle from the site that its barrier counts from, by transition-state theory with no tunnelling or recrossing. Every method takes r²SCAN+rVV10's prefactors, which treat the adatom alone, on a held slab, as a quantum harmonic oscillator. The prefactors haven't been checked against measurements, and an error of 0.1 eV in a barrier changes a rate 49-fold at 25 °C and 5.6-fold at 400 °C.", "hopping, in the easiest direction": {"prefactor": "3.8e12, 3.8e12, 3.8e12, 3.8e12 (from vibrations of 3.4, 3.4 and 4.8 THz at the site, and 3.1 and 4.9 THz across the saddle)", "r²SCAN+rVV10": "2.6e1, 4.5e3, 1.6e6, 4.3e7", "PBEsol": "3.2e-2, 2.1e1, 3.6e4, 2.2e6", "RPBE": "5.0e0, 1.2e3, 6.4e5, 2.1e7", "fastest_over_slowest": "8.1e2, 2.1e2, 45, 19"}}, "routes_in_r²SCAN+rVV10": {"barrier for hopping, in the easiest direction": "Routes of this height span the whole plane. On the corrected potential one of them has 1 move, of 2.4 Å, and advances by (0.0, 2.4) Å."}, "sites_and_saddles_in_r²SCAN+rVV10": {"lowest site": {"place": "a fourfold hollow", "nearest_neighbours_A": "4 Cu at 2.45", "height_over_the_clean_slab's_outermost_atom_A": 1.72, "most_displaced_atom_of_the_slab": "Cu, by 0.06 Å", "adatom's_Bader_charge_e": -0.01, "adatom's_Hirshfeld_moment_muB": 2.26, "cell's_moment_muB": 2.19, "change_in_the_work_function_eV": -0.32, "atoms_around_the_adatom_A": "Ru 0.00 0.00 0.00; Cu 1.26 1.26 -1.68; Cu -1.26 1.26 -1.68; Cu -1.26 -1.26 -1.68; Cu 1.26 -1.26 -1.68; Cu 0.00 0.00 -3.52"}, "saddle of the hop": {"energy_over_the_lowest_site_eV": 0.661, "place": "a bridge", "nearest_neighbours_A": "2 Cu at 2.36", "height_over_the_clean_slab's_outermost_atom_A": 1.86, "most_displaced_atom_of_the_slab": "Cu, by 0.13 Å", "adatom's_Bader_charge_e": 0.08, "adatom's_Hirshfeld_moment_muB": 2.63, "cell's_moment_muB": 2.4, "change_in_the_work_function_eV": -0.39, "adatom's_rough_share_of_the_motion_along_the_path": 0.91, "atoms_around_the_adatom_A": "Ru 0.00 0.00 0.00; Cu -1.30 0.00 -1.97; Cu 1.30 0.00 -1.97; Cu -1.21 2.41 -1.78; Cu -1.21 -2.41 -1.78; Cu 1.21 2.41 -1.78; Cu 1.21 -2.41 -1.78; Cu 0.00 1.23 -3.70; Cu 0.00 -1.23 -3.70; Cu -3.68 0.00 -1.87; Cu 3.68 0.00 -1.87"}, "saddle of the exchange, whose barrier isn't given": {"nearest_neighbours_A": "1 Cu at 2.33, 2 Cu at 2.39, 1 Cu at 2.69, 1 Cu at 2.70", "height_over_the_clean_slab's_outermost_atom_A": 1.58, "most_displaced_atom_of_the_slab": "Cu, by 1.98 Å, with its neighbours 1 Cu at 2.29, 1 Cu at 2.30, 1 Ru at 2.33, 1 Cu at 2.46, 1 Cu at 2.47 Å", "adatom's_Bader_charge_e": -0.03, "adatom's_Hirshfeld_moment_muB": 2.17, "cell's_moment_muB": 2.23, "change_in_the_work_function_eV": -0.19, "adatom's_rough_share_of_the_motion_along_the_path": 0.06, "atoms_around_the_adatom_A": "Ru 0.00 0.00 0.00; Cu -2.29 0.00 -0.40; Cu 1.20 -1.28 -1.62; Cu 1.20 1.28 -1.61; Cu -1.21 2.03 -1.28; Cu -1.21 -2.04 -1.28; Cu -0.08 0.00 -3.32; Cu -2.46 0.00 -3.29; Cu 1.01 -3.67 -1.58; Cu 1.01 3.67 -1.58; Cu 3.61 -1.21 -1.60; Cu 3.61 1.22 -1.60; Cu 2.39 0.00 -3.40"}, "end of the exchange": {"nearest_neighbours_A": "1 Cu at 2.46, 2 Cu at 2.47, 2 Cu at 2.53, 1 Cu at 2.57, 2 Cu at 2.58, 1 Cu at 2.62", "height_over_the_clean_slab's_outermost_atom_A": 0.13, "most_displaced_atom_of_the_slab": "Cu, by 2.49 Å, with its neighbours 1 Cu at 2.39, 2 Cu at 2.41, 1 Ru at 2.46 Å", "place": "in the place of the atom that it pushed out", "adatom's_Bader_charge_e": -0.14, "adatom's_Hirshfeld_moment_muB": 1.23, "cell's_moment_muB": 1.36, "change_in_the_work_function_eV": -0.17, "atoms_around_the_adatom_A": "Ru 0.00 0.00 0.00; Cu -1.33 1.33 1.58; Cu 2.46 0.06 -0.11; Cu -0.07 -2.46 -0.11; Cu -2.53 0.05 -0.08; Cu -0.06 2.53 -0.08; Cu 1.18 -1.18 -1.95; Cu 1.17 1.26 -1.93; Cu -1.27 -1.17 -1.92; Cu -1.27 1.26 -1.92; Cu 2.36 -2.37 -0.12; Cu 2.37 2.49 -0.11; Cu -2.50 -2.38 -0.11; Cu -2.53 2.52 -0.10; Cu -0.05 0.05 -3.79"}}, "clean_surface": {"work_function_eV": {"r²SCAN+rVV10": 4.7, "PBEsol": 4.73, "RPBE": 4.38}, "top_layer's_d_band_centre_from_the_Fermi_level_eV": {"r²SCAN+rVV10": {"Cu": -2.59}}}, "free_atom": {"moment_muB": {"r²SCAN+rVV10": 4.0, "PBEsol": 4.0, "RPBE": 4.0}}, "run_times": ["r²SCAN+rVV10 relaxation of a bulk metal in the DFT code (1 atoms): 8 s on 8 vCPUs (AMD EPYC).", "r²SCAN+rVV10 relaxation of a clean slab (80 atoms): 342 s on 16 vCPUs (AMD EPYC).", "search for sites and paths on the learned potential PET-MAD-S v1.6.0 (81 atoms): 302 s on 8 vCPUs (AMD EPYC).", "r²SCAN+rVV10 single points that steer the search in the DFT code, 4 runs (81 atoms): 164 to 409 s each on 16 vCPUs (AMD EPYC, AMD EPYC 9755, Intel Xeon).", "search for sites and paths on the learned potential PET-MAD-S v1.6.0, corrected to the DFT points so far, 2 runs (81 atoms): 210 to 348 s each on 8 vCPUs (AMD EPYC, Intel Xeon).", "r²SCAN+rVV10 points that settle a minimum, and its search for lower states, in the DFT code, 2 runs (81 atoms): 395 to 415 s each on 16 vCPUs (AMD EPYC, Intel Xeon).", "r²SCAN+rVV10 points that settle a saddle, and its search for lower states, in the DFT code, 2 runs (81 atoms): 885 to 1,236 s each on 16 vCPUs (AMD EPYC, Intel Xeon).", "r²SCAN+rVV10 single point of a clean slab, with the search for lower states, in the DFT code (80 atoms): 438 s on 16 vCPUs (AMD EPYC).", "r²SCAN+rVV10 states of a free atom in the DFT code (1 atoms): 40 s on 8 vCPUs (AMD EPYC).", "r²SCAN+rVV10 single points for the adatom's vibrations in the DFT code, 2 runs (81 atoms): 591 to 1,066 s each on 16 vCPUs (AMD EPYC, Intel Xeon Platinum 8488C).", "PBEsol relaxation of a bulk metal in the DFT code (1 atoms): 7 s on 8 vCPUs (AMD EPYC).", "PBEsol relaxation of a clean slab, 2 runs (80 atoms): 25 to 311 s each on 16 vCPUs (AMD EPYC).", "PBEsol single point of a clean slab, with the search for lower states, in the DFT code (80 atoms): 374 s on 16 vCPUs (AMD EPYC).", "PBEsol states of a free atom in the DFT code (1 atoms): 14 s on 8 vCPUs (AMD EPYC).", "PBEsol points that settle a minimum, and its search for lower states, in the DFT code (81 atoms): 421 s on 16 vCPUs (Intel Xeon 6975P-C).", "PBEsol points that settle a saddle, and its search for lower states, in the DFT code, 2 runs (81 atoms): 319 to 890 s each on 16 vCPUs (AMD EPYC, Intel Xeon).", "RPBE relaxation of a bulk metal in the DFT code (1 atoms): 6 s on 8 vCPUs (AMD EPYC).", "RPBE relaxation of a clean slab, 2 runs (80 atoms): 24 to 335 s each on 16 vCPUs (AMD EPYC).", "RPBE single point of a clean slab, with the search for lower states, in the DFT code (80 atoms): 317 s on 16 vCPUs (AMD EPYC).", "RPBE states of a free atom in the DFT code (1 atoms): 16 s on 8 vCPUs (AMD EPYC).", "RPBE points that settle a minimum, and its search for lower states, in the DFT code (81 atoms): 684 s on 16 vCPUs (Intel Xeon).", "RPBE points that settle a saddle, and its search for lower states, in the DFT code, 2 runs (81 atoms): 593 to 892 s each on 16 vCPUs (AMD EPYC 9755, Intel Xeon 6975P-C)."]}